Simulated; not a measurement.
{"formula": "Ba2Nd2Cu2Ti2O11", "space_group": "P4/mmm", "property": "surface energy and band edges", "of": {"face": "(1 1 2)", "termination": "Cu, with O (out of TiO2) at 0.15 Å, half a plane of Ba2O2 at 0.72 Å, 2 O at 1.25 Å, TiO (out of TiO2) at 1.36 Å and Nd2O at 2.05 Å beneath it as cut"}, "method": {"name": "r²SCAN on a slab", "program": "our DFT code", "known_error": "Magnets with a gap are untested, and on ten faces of other crystals ionisation energies were on average 0.8 eV too low in r²SCAN and 0.4 eV off in HSE06, and up to 1.7 and 1.1 too low."}, "notes": ["The slab was started in the crystal's magnetic order, and no other was tried at the face.", "The band edges given are the crystal's own.", "The surface stress is rough: in our test on one face of a metal, it went from 0.8 to 1.9 N/m with the mesh and the thickness.", "The moments are sizes, for each element's outermost atoms, however deep those lie. Each is within a sphere whose radius is about 0.4 of its atom's shortest bond, so a change in that bond at the face changes the value by that alone.", "The cut isn't flat, but goes round some atoms.", "The cut breaks 13.0 Ba–O (2.79 to 3.11 Å), 10.8 Nd–O (2.48 to 2.76 Å), 4.3 Cu–O (1.96 Å) and 4.3 Ti–O (1.96 Å) bonds per nm², for the two new faces together.", "The slab's atoms weren't shaken in DFT, so any distortion that orders the orbitals at the face may have been missed. In our tests with a U on six faces whose ions have a choice of orbitals, shaking lowered two surface energies, by 12 and 23%.", "The band edges leave out the 4f levels of Nd, which may really lie in the gap and set the ionisation energy or the affinity.", "The slab is bare and stoichiometric. A learned potential (PET-OMat) chose its cut and starting positions, from which r²SCAN relaxed it, with its middle held. A reconstruction may have been missed.", "The remaining notes are on the crystal's structure and ground state.", "Nd is calculated as trivalent, with its 4f electrons held in the core, so their moment and levels are left out. Its PAW file is pslibrary's, regenerated with an added f projector that was set by agreement with VASP.", "r²SCAN can choose the wrong magnetic order, or give one to a crystal that really has none."], "caution": "Some of these results are doubtful; see the notes after them.", "values": {"surface_energy_J_per_m2": 1.19, "ionisation_energy_eV": 4.66, "electron_affinity_eV": 4.18, "work_function_eV": 4.1, "gap_at_face_eV": 0.0, "tensile_surface_stress_averaged_over_directions_N_per_m": 0.4, "outer_atoms_move_out_from_slab_middle_A": {"Cu": -0.6}, "moment_within_spheres_of_topmost_atoms_μB": {"Cu": 0.2}, "their_moment_within_spheres_in_the_crystal_μB": {"Cu": 0.51}}, "structure": {"cell": {"a": 3.907, "c": 15.822}, "sites": [["Ba", "2g", 0, 0, 0.2665], ["Nd", "1a", 0, 0, 0], ["Nd", "1b", 0, 0, 0.5], ["Cu", "2h", 0.5, 0.5, 0.3929], ["Ti", "2h", 0.5, 0.5, 0.1265], ["O", "1c", 0.5, 0.5, 0], ["O", "2h", 0.5, 0.5, 0.243], ["O", "4i", 0, 0.5, 0.1134], ["O", "4i", 0, 0.5, 0.4032]], "relaxed_in": "r²SCAN", "starting_structure": "a measured one from the Crystallography Open Database", "slab": {"atoms": 114, "thickness_A": 15.6, "surface_cell": {"a": 5.53, "b": 16.76, "gamma": 90.0}}}, "ground_state": {"method": "r²SCAN", "program": "our DFT code", "energy_above_hull_meV_per_atom": 0, "magnetic_order_without_4f_moments": "antiferromagnetic"}, "notes_on_the_results": {"notes": ["Those differ slightly, which adds to the error of any difference between the runs, and can by itself fail a check.", "Relaxed in a learned potential, the crystal itself gains a little by distorting, which may have lowered this surface energy by up to 0.08 J/m².", "The slab has no gap. That may be because its faces have states of their own, but also because its d or f electrons have filled other orbitals than in the crystal, so all its values are doubtful.", "A calculation of the band edges in HSE06 failed.", "The surface stress isn't converged with thickness: a thinner slab gives 0.8 N/m.", "The remaining notes are on the crystal's structure and ground state.", "Without a U, the gap in r²SCAN of a compound with moments on an open d shell can be several times too narrow."]}, "run_times": {"this_property": ["The learned potential PET-OMat, first guess at the structure, which DFT may not use (38 atoms): 8 s on 4 vCPUs (Intel Xeon).", "The learned potential PET-OMat, screening and relaxations of candidate slabs, 8 runs: from 8 s (at most 96 atoms) to 9.1 min (at most 200 atoms, 8 faces) on 16 vCPUs, summing to 24 min.", "Our DFT code, r²SCAN relaxation in a fixed cell, 6 runs (spin-polarised, cell with vacuum): from 2.8 min (114 atoms, 6 k-points, 7 steps) to 9.3 min (114 atoms, 21 k-points, 8 steps) on 16 vCPUs, summing to 34 min.", "Our DFT code, r²SCAN single point, 16 runs (spin-polarised): from 35 s (38 atoms, 108 k-points) to 62 min (190 atoms, 8 k-points, cell with vacuum) on 16 vCPUs, summing to 2.3 h.", "Our DFT code, r²SCAN single point, 2 runs (190 atoms, 28 k-points, spin-polarised, cell with vacuum): 58 to 60 min each on 32 vCPUs (Intel Xeon).", "Our DFT code, HSE06 single point with band energies (38 atoms, 16 k-points, bands at 3 k-points, spin-polarised): 7.2 min on 32 vCPUs (AMD EPYC).", "Our DFT code, r²SCAN single point with band energies (38 atoms, 16 k-points, bands at 1 k-point, spin-polarised): 34 s on 4 vCPUs (AMD EPYC).", "Our DFT code, r²SCAN single point with band energies, 2 runs (spin-polarised): 18 s (38 atoms, 36 k-points, bands at 1 k-point) and 25 min (190 atoms, 8 k-points, bands at 17 k-points, cell with vacuum) on 16 vCPUs.", "Our DFT code, HSE06 single point, unfinished (76 atoms, 8 k-points, spin-polarised, cell with vacuum): 5.0 h on 32 vCPUs (Intel Xeon).", "Our DFT code, r²SCAN single point (190 atoms, 8 k-points, spin-polarised, cell with vacuum): 46 min on 32 vCPUs (AMD EPYC).", "Our DFT code, r²SCAN single point, with its SCF unconverged, 2 runs (190 atoms, 28 k-points, spin-polarised, cell with vacuum): 4.4 to 7.9 h each on 32 vCPUs (Intel Xeon).", "Our DFT code, r²SCAN single point, out of memory (190 atoms, 28 k-points, spin-polarised, cell with vacuum): 3 s on 32 vCPUs (Intel Xeon).", "Our DFT code, HSE06 single point, with its SCF unconverged, 2 runs (114 atoms, 3 k-points, spin-polarised, cell with vacuum): 46 to 65 min each on 32 vCPUs (Intel Xeon).", "Together these used 761 vCPU-hours.", "These runs were for 6 cuts of its faces together."]}}